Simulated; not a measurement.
{"property": "migration barrier, by several methods", "host": "Ga2O3", "host_structure": "β-phase", "defect": "interstitial H", "charge": 1, "unpaired_electrons": 0, "definition": "The highest point of the lowest path that was found on which the guest can travel without end in at least one direction, counted from the defect's lowest form (a form is a relaxed local minimum), at a fixed charge and spin. As for diffusion in equilibrium, the path needn't pass through that form, though a guest that starts there has to get out of it first. The guest may take a host atom's site while that atom stays beside it (within 3.3 Å for the lowest form, unless the path has a lower one, and about 4.5 Å on the way, or 0.3 Å more in the larger cell). It leaves out the energy to form the defect, and any trapping at others. That path is r²SCAN's, for travel along [0 1 0]. A rough first look in r²SCAN tried the charges +1 and −1. This one was taken as the lowest of those over part of the gap. It needn't be the stable one at a given Fermi level.", "in_every_method": "The structures are r²SCAN's, in fixed supercells on the host's r²SCAN lattice, and the other methods' values are at those. A method shares the doubts of those that it builds on. There is no zero-point, thermal or spin–orbit term, and the two functionals have no added dispersion term. The values are for supercells with no spin polarisation, and a state with opposite moments on two parts of the defect can be lower. A charged cell has a uniform background, and no correction, which would nearly cancel in a barrier.", "check_against_measurements": "The only measured barriers of interstitials in oxides were of H, Li and He in TiO₂, SnO₂ and In₂O₃. The methods agreed far better with each other than with those. The search can miss a lower form or path, which no later method would mend, and a measured barrier can include trapping or be along a harder direction.", "methods": [{"method": "r²SCAN", "program": "dft", "how": "Plane-wave PAW DFT, on the host's r²SCAN lattice, with the supercell fixed and all atoms free. Forms were relaxed from many starts and joined by climbing-image elastic bands, in r²SCAN at 420 eV, in 90 sites with one mean-value k-point. The search then went on from its low forms and hops in 240 sites with one mean-value k-point. In all it took 114 relaxations and 70 bands in r²SCAN. r²SCAN's barrier is from single points on the deciding structures, at 520 eV with 2×2×2 k-points. Those runs were made earlier, and aren't among the times below.", "known_error": "It missed 5 measured barriers in oxides by 0.42 eV on average (at worst 1.16 too low).", "barrier_eV": 0.34}, {"method": "HSE06", "program": "dft", "how": "r²SCAN's value, plus the change from r²SCAN to HSE06 in self-consistent single points, in 90 sites at 520 eV with one mean-value k-point.", "known_error": "It missed 5 measured barriers in oxides by 0.44 eV on average (at worst 1.17 too low).", "barrier_eV": 0.37}, {"method": "RPA+ on r²SCAN's orbitals", "program": "dft", "how": "r²SCAN's value, plus the change from r²SCAN to exact exchange with random-phase correlation and a local short-range correction, evaluated once on r²SCAN's orbitals. That is for the whole cell of 90 sites at 500 eV, without the cores' correlation, at the one k-point (½, ½, 0).", "known_error": "It missed 5 measured barriers in oxides by 0.47 eV on average (at worst 1.16 too low). Another k-point moved its change by up to 0.24 eV in a test with a small gap, and by 0.03 or less in four others.", "barrier_eV": 0.36, "each_run_with_its_scf": ["22.2 minutes on 32 vCPUs, with 24 GiB", "21.1 minutes on 32 vCPUs, with 24 GiB"]}, {"method": "RPA+ on HSE06's orbitals", "program": "dft", "how": "HSE06's value, plus the change from HSE06 to exact exchange with random-phase correlation and a local short-range correction, evaluated once on HSE06's orbitals. That is for the whole cell of 90 sites at 500 eV, without the cores' correlation, at the one k-point (½, ½, 0).", "known_error": "It missed 5 measured barriers in oxides by 0.47 eV on average (at worst 1.16 too low). Other k-points moved its change by up to 0.05 eV in five hops in Si and Ge.", "barrier_eV": 0.37, "each_run_with_its_scf": ["32.0 minutes on 32 vCPUs, with 34 GiB", "26.1 minutes on 32 vCPUs, with 34 GiB"]}, {"method": "CCSD(T) embedded in RPA+", "program": "dft", "how": "The value in RPA+ on HSE06's orbitals, plus the change when coupled cluster with singles, doubles and perturbative triples replaces it for 62 electrons on and around 1 H, 4 O and 3 Ga, in the same cell and at the same k-point. It keeps about 8 to 11 virtual natural orbitals for each occupied one, with an MP2 correction for more. The rest of the crystal stays in RPA+.", "known_error": "It missed 5 measured barriers in oxides by 0.46 eV on average (at worst 1.13 too low). A larger region or more virtual orbitals moved it by up to 0.03 eV in five simple closed-shell hops.", "barrier_eV": 0.38, "each_run_with_its_scf_and_rpa": ["57.5 minutes on 32 vCPUs, with 36 GiB", "64.2 minutes on 32 vCPUs, with 36 GiB"]}], "warnings_in_those_runs": {"correlation_precision": "With these settings, the correlated method runs partly below double precision."}, "structures": {"about": "r²SCAN's places in the smaller cell, in Å, of the atoms near the change, at the minimum and then at the saddle, where like atoms are paired by nearness. The saddle needn't lie beside the minimum, so the arrows needn't show a single hop, and an atom's periodic image may be nearer to the guest than the place that is shown. A star marks CCSD(T)'s region.", "unit_cell_ang": [[12.255, 0.0, 0.0], [0.0, 3.039, 0.0], [-1.386, 0.0, 5.64]], "supercell_ang": [[0.0, -9.117, 0.0], [7.513, -4.558, -5.64], [10.869, 0.0, 5.64]], "atoms": ["H* 0.00 0.00 0.00 → -2.38 0.76 -2.65", "O* 0.18 0.00 -1.04 → 0.31 -0.04 -1.18", "O* -3.58 0.00 -2.03 → -3.39 0.18 -2.20", "O* -1.19 1.51 -3.29 → -1.38 1.33 -3.11", "O* -0.25 0.00 1.39 → -0.30 0.00 1.55", "Ga* -4.05 0.00 -3.80 → -4.13 0.02 -3.93", "Ga* -0.81 1.59 -1.53 → -0.64 1.50 -1.38", "Ga* -0.81 -1.59 -1.53 → -0.70 -1.54 -1.50", "Ga 2.31 0.00 -0.89 → 2.21 -0.02 -0.87", "Ga 0.73 1.55 1.85 → 0.69 1.52 1.83", "Ga 0.73 -1.55 1.85 → 0.69 -1.52 1.83", "Ga -0.83 0.00 -4.47 → -0.82 -0.06 -4.46", "Ga -3.96 1.52 -0.88 → -3.95 1.58 -0.85", "O -2.07 1.52 -0.18 → -2.05 1.52 -0.16", "O -2.07 -1.52 -0.18 → -2.05 -1.50 -0.21", "O 2.03 1.50 0.51 → 2.02 1.52 0.52", "O 2.03 -1.50 0.51 → 2.02 -1.53 0.53", "Ga -2.28 0.00 1.24 → -2.21 0.01 1.23", "O -2.72 0.00 -5.12 → -2.72 -0.01 -5.14", "O -3.57 3.04 -2.03 → -3.59 3.07 -2.03", "O -1.19 -1.51 -3.29 → -1.18 -1.56 -3.27", "Ga -4.05 3.04 -3.81 → -4.07 3.06 -3.80", "O -5.04 1.52 -4.09 → -5.08 1.55 -4.12", "O 0.26 3.03 -1.21 → 0.30 3.04 -1.23", "O 0.27 -3.03 -1.21 → 0.28 -3.06 -1.22"]}, "run_times": ["r²SCAN single point, in the DFT code, 2 runs (91 atoms): 10 to 13 s each on 16 vCPUs (AMD EPYC).", "HSE06 single point, in the DFT code, 2 runs (91 atoms): 49 s each on 16 vCPUs (AMD EPYC).", "RPA+ single point on r²SCAN's orbitals, in the DFT code, 2 runs (91 atoms): 1,266 to 1,334 s each on 32 vCPUs (AMD EPYC).", "RPA+ single point on HSE06's orbitals, in the DFT code, 2 runs (91 atoms): 1,570 to 1,921 s each on 32 vCPUs (AMD EPYC).", "CCSD(T) within RPA+ single point on HSE06's orbitals, in the DFT code, 2 runs (91 atoms): 3,450 to 3,853 s each on 32 vCPUs (AMD EPYC)."]}